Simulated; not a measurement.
{"material": "amorphous Sb₅₂Ge₁₈Te₂₀Se₁₀", "family": "selector and phase-change alloys", "design": {"base": "Sb", "second": "Se", "second_percent": 10, "third": "Te", "third_percent": 20, "fourth": "Ge", "fourth_percent": 18}, "nominal_atomic_percent": {"Ge": 18.0, "Sb": 52.0, "Se": 10.0, "Te": 20.0}, "method": "One cell of this glass, which learned potentials quenched from the melt and DFT then relaxed. One cell's values scatter about the glass's. The melts were cooled under a load, which was chosen to bring six trial glasses near their measured densities. So fast a quench leaves more disorder than a real glass has, and the composition may really crystallise or unmix. VASP then calculated the cells in r²SCAN+rVV10 at one k-point, without spin. A cell counts as relaxed if no force is over 0.15 eV/Å. A learned potential proposes how the ions follow a strain or a field, and directions in which it slides are pinned. That can leave one cell's modulus a fifth too high. The moduli are Voigt's averages, an upper bound. Neighbours are counted within 0.4 Å of the sum of their covalent radii but not across four-membered rings, and their means are over the atoms. The mean bond length averages each kind of bond's median. The formation energy is from the elements' crystals and molecules, whose runs had their own cutoff and k-meshes, with no correction. The electrons' responses are plain r²SCAN's. The spectrum is of independent electrons on a finer mesh, with the empty bands raised by HSE06's shift. Tauc's line is fitted where α is 100,000 to 400,000 per cm. The index is at 1550 nm, from that spectrum alone. The index leaves out the defects' absorption, below the Tauc gap or under 0.25 eV in r²SCAN. A nearly gapless cell's index can be a fifth from the others'.", "check_against_measurements": {"summary": "Against measurements on chalcogenide films and glasses, this method's mean error, and its root-mean-square error in a change, were: density 3% low and 4% (32 cases, and 1 with no value); Young's modulus 14% low and 20% (32 cases); index 7% high and 11% (18 cases); dielectric constant κ 4% high and 24% (8 cases, and 2 with no value); Tauc gap 22% low and 29% (27 cases). Over amorphous materials of all sorts, they were 1% high and 2% for 50 bond lengths, and 1% high and 13% for 53 coordination numbers. Between like materials the Tauc gap did no better than predicting no change. There were too few cases to judge dielectric constant κ. No formation energy or thermal conductivity was compared.", "properties": {"density": {"bar": "met", "least_change_taken_as_resolved": "10%"}, "Young's modulus": {"bar": "missed, with an error in a change of 20%, against a bar of 13% and 44% for predicting no change", "least_change_taken_as_resolved": "22%"}, "refractive index": {"bar": "missed, with an error in a change of 11%, against a bar of 3.5% and 22% for predicting no change", "least_change_taken_as_resolved": "13%"}, "mean bond length": {"bar": "missed, with an error in a change of 2.7% among films, against a bar of 2% and 22% for predicting no change", "least_change_taken_as_resolved": "4%"}, "mean coordination number": {"bar": "missed, with an error in a change of 13% (15% among films), against a bar of 10% and 69% for predicting no change", "least_change_taken_as_resolved": "17%"}}, "failed": {"Tauc gap, between like materials": "an error in a change of 29%, against a bar of 9% and 24% for predicting no change"}}, "atoms_in_the_cell": {"Ge": 18, "Sb": 52, "Se": 10, "Te": 20}, "density_g_per_cm3": 5.824, "youngs_modulus_gpa": 29.378, "mean_coordination": 3.0, "mean_bond_length_angstrom": 2.774, "formation_energy_ev_per_atom": 0.06, "bulk_modulus_gpa": 22.424, "shear_modulus_gpa": 11.461, "failures": [], "structure_from_the_learned_potential": {"cubic_cell_side_angstrom": 14.508, "positions_angstrom": {"Ge": [[10.904, 2.992, 9.443], [9.703, 9.993, 13.721], [7.54, 7.651, 11.92], [2.154, 6.244, 11.224], [7.084, 4.394, 13.934], [6.33, 8.9, 7.737], [8.816, 13.594, 0.101], [8.681, 2.049, 9.058], [9.778, 10.236, 9.728], [7.094, 2.206, 11.037], [2.647, 11.801, 8.731], [13.44, 10.331, 4.777], [8.677, 13.228, 12.123], [7.02, 0.66, 0.877], [3.495, 13.845, 0.285], [2.236, 0.714, 4.806], [10.212, 6.076, 2.357], [12.144, 13.598, 5.925]], "Sb": [[11.076, 0.312, 0.826], [0.268, 6.64, 5.815], [9.546, 1.767, 12.725], [1.78, 11.834, 0.673], [9.325, 3.483, 0.485], [10.755, 4.164, 11.805], [5.667, 3.47, 3.922], [1.53, 8.563, 14.255], [11.507, 2.642, 3.437], [0.702, 3.797, 8.611], [2.78, 5.255, 5.206], [8.058, 2.186, 2.813], [13.808, 2.404, 11.998], [7.944, 4.993, 11.45], [0.813, 12.919, 11.92], [3.459, 2.008, 2.745], [6.612, 14.039, 10.616], [6.223, 1.43, 5.96], [3.216, 10.806, 3.095], [2.647, 1.864, 14.389], [5.191, 7.864, 5.516], [10.666, 1.319, 5.921], [10.677, 11.918, 7.504], [13.24, 8.901, 0.377], [9.674, 8.17, 5.858], [14.204, 2.499, 4.528], [4.376, 13.673, 5.645], [12.836, 14.367, 12.981], [0.644, 7.838, 8.499], [5.705, 2.144, 13.554], [4.971, 11.228, 9.981], [8.408, 14.466, 4.716], [3.469, 11.142, 12.406], [7.76, 7.343, 2.213], [0.022, 11.941, 9.287], [13.748, 8.045, 3.377], [8.648, 10.967, 5.546], [4.787, 2.947, 9.682], [0.061, 13.922, 7.052], [12.0, 4.774, 0.857], [12.18, 10.626, 12.755], [5.025, 7.324, 13.129], [12.393, 12.302, 1.364], [7.535, 6.325, 4.921], [11.414, 11.854, 3.998], [13.272, 4.364, 6.538], [1.113, 11.864, 5.13], [12.797, 6.556, 13.262], [13.208, 1.692, 9.292], [5.575, 5.821, 1.031], [8.191, 3.711, 7.034], [0.234, 13.621, 2.333]], "Se": [[5.022, 13.324, 13.046], [10.645, 4.929, 4.443], [14.206, 5.792, 10.138], [6.735, 11.216, 7.414], [11.645, 9.034, 10.757], [3.342, 14.013, 8.026], [3.788, 4.182, 11.695], [9.273, 7.633, 13.772], [4.839, 8.673, 9.607], [0.076, 1.166, 0.716]], "Te": [[1.807, 1.014, 11.47], [5.212, 13.851, 2.311], [2.966, 6.243, 8.266], [10.994, 13.559, 10.86], [10.484, 5.183, 8.123], [1.245, 9.214, 11.39], [2.544, 10.041, 6.756], [8.586, 7.958, 8.726], [5.986, 9.764, 3.622], [10.8, 8.572, 3.031], [6.041, 5.075, 8.267], [1.015, 5.744, 13.848], [1.327, 4.136, 2.878], [2.288, 8.17, 2.843], [8.654, 11.27, 1.275], [7.978, 10.643, 11.804], [5.231, 9.83, 14.282], [2.891, 2.705, 6.512], [8.272, 14.102, 8.257], [12.516, 9.674, 7.132]]}}, "structure_relaxed_by_dft": {"cubic_cell_side_angstrom": 14.629, "positions_angstrom": {"Ge": [[10.961, 3.149, 9.937], [9.751, 10.024, 13.798], [7.603, 7.583, 12.006], [1.939, 5.628, 11.046], [7.086, 4.306, 14.487], [6.509, 9.042, 7.896], [8.771, 13.524, 0.153], [8.742, 2.207, 9.413], [9.856, 10.525, 9.797], [6.829, 2.096, 11.083], [2.667, 11.808, 8.594], [13.729, 10.422, 4.485], [8.766, 13.451, 12.274], [6.849, 0.35, 0.767], [3.258, 13.937, 0.166], [2.383, 0.675, 4.822], [10.239, 6.126, 2.291], [12.279, 13.722, 5.736]], "Sb": [[10.795, 0.26, 1.251], [0.184, 6.571, 5.551], [9.894, 1.828, 13.568], [1.353, 12.036, 0.378], [9.317, 3.634, 1.115], [10.909, 4.296, 12.4], [5.755, 3.489, 4.02], [2.015, 7.888, 14.22], [11.765, 2.735, 3.399], [0.344, 4.026, 8.802], [2.783, 5.193, 5.44], [7.795, 1.843, 2.744], [13.856, 2.264, 12.036], [7.998, 4.847, 12.018], [0.856, 13.299, 11.537], [3.478, 2.113, 2.815], [6.701, 14.054, 10.593], [6.207, 1.575, 6.208], [3.287, 10.708, 2.285], [2.651, 1.924, 14.553], [5.388, 7.912, 5.702], [10.869, 1.41, 5.894], [11.062, 12.091, 7.536], [13.868, 9.296, 0.186], [9.882, 8.299, 5.966], [14.321, 2.401, 4.718], [4.567, 13.858, 5.654], [13.095, 14.236, 12.917], [0.568, 7.851, 8.204], [5.757, 2.099, 13.685], [4.834, 11.193, 10.097], [8.449, 0.097, 4.969], [3.264, 11.06, 12.491], [7.654, 7.57, 2.421], [14.623, 12.093, 9.047], [13.65, 8.033, 2.923], [8.897, 11.091, 5.696], [4.714, 3.267, 9.835], [0.117, 14.01, 6.844], [12.683, 5.408, 1.452], [12.211, 10.769, 12.87], [5.008, 7.365, 13.634], [12.447, 12.533, 1.177], [7.757, 6.416, 5.073], [11.617, 11.93, 3.852], [13.263, 4.391, 6.5], [1.226, 12.045, 4.905], [12.952, 6.727, 13.592], [13.152, 1.782, 9.311], [5.483, 5.838, 1.376], [8.407, 3.844, 7.314], [0.12, 13.87, 2.288]], "Se": [[4.507, 13.501, 12.802], [10.65, 4.915, 4.417], [13.686, 6.187, 9.69], [6.965, 11.357, 7.549], [11.766, 9.289, 10.8], [3.658, 14.001, 8.135], [4.189, 4.775, 11.911], [9.412, 7.636, 13.729], [4.969, 8.67, 9.727], [0.097, 1.355, 0.709]], "Te": [[1.846, 1.337, 11.378], [5.076, 13.577, 2.121], [2.966, 6.328, 8.252], [11.082, 13.683, 10.954], [10.569, 5.299, 8.522], [1.842, 8.47, 11.42], [2.692, 10.192, 6.517], [8.756, 8.126, 8.9], [6.141, 9.854, 3.815], [10.786, 8.75, 3.041], [6.208, 5.219, 8.473], [0.872, 5.313, 13.778], [1.324, 4.046, 3.03], [2.309, 8.183, 2.866], [8.699, 11.182, 1.304], [8.039, 10.869, 11.963], [5.137, 10.082, 14.554], [2.788, 2.639, 6.683], [8.571, 14.374, 8.454], [12.825, 9.892, 6.916]]}}, "run_times": ["melt and quench on a learned NEP in LAMMPS, and an anneal on PET-MAD-S 1.6, 6 runs (100 atoms): 967 to 1,305 s each on 4 vCPUs (AMD EPYC).", "r²SCAN+rVV10 relaxation in VASP, 6 runs (100 atoms): 356 to 1,427 s each on 16 vCPUs (AMD EPYC, Intel Xeon).", "r²SCAN response to a field in VASP, with no result, 3 runs: 125 to 14,113 s each on 16 vCPUs (AMD EPYC).", "r²SCAN+rVV10 elastic constants in VASP, 6 runs (100 atoms): 683 to 985 s each on 16 vCPUs (AMD EPYC, Intel Xeon).", "HSE06 levels in VASP, 4 runs (100 atoms): 133 to 214 s each on 16 vCPUs (AMD EPYC, Intel Xeon).", "r²SCAN optical spectrum in VASP, 4 runs (100 atoms): 368 to 1,076 s each on 16 vCPUs (AMD EPYC, Intel Xeon).", "r²SCAN response to a field in VASP (100 atoms): 4,187 s on 16 vCPUs (AMD EPYC).", "r²SCAN+rVV10 force constants in VASP (100 atoms): 864 s on 16 vCPUs (Intel Xeon)."]}